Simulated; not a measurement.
{"material": "AgMg(110) on V-ended V₂AlC(0001) (211 MAX structure)", "family": "metal films on conducting carbides and nitrides", "design": {"metal": "AgMg(110)", "substrate": "V2AlC(0001):V"}, "interface": "AgMg(110) on V-ended V₂AlC(0001) (211 MAX structure)", "metal_structure": "caesium chloride", "model": "A clean film on a clean face, at 0 K. It is strained to a common cell with at least six of its atoms to a layer, and never to a smaller one or a multiple of that, even where the two lattices match, so it usually meets the face at many different sites. The work of adhesion is the work to part them, or twice the metal's surface energy if that is less. The contact angle follows from it by the Young–Dupré equation.", "method": "r²SCAN+rVV10 with PAW at 450 eV, in the DFT code. The learned potential PET-MAD searched for the face's reconstruction and the film's placing, and DFT relaxed the lowest that it found, with the ceramic's lower half held and the film's outer layers rigid. There is no dipole correction. Each material's crystal and surface energy, and an insulator's band edges, were calculated once beforehand, and aren't among this design's timed runs.", "check_against_measurements": {"summary": "The work of adhesion was compared with published wetting, mostly read at second hand (Samsonov 1980, Xiao 1996, Nicholas 1998, Frage 2002, and others). Nearly all is of liquid drops, whose works were divided by 0.78, the median ratio of the liquids' measured tensions to the calculated surface energies. Only six pairs on these crystals were scored, too few for a verdict. Changes between Ag, Cu, Co and Ni on TiN were 0.89 J/m² off, against 1.68 for predicting none. The one change of substrate was 2.7 J/m² off, against a single doubtful angle for Co on ZrN, so the least change is supported only for a change of metal. On TiN and TiC, Ag, Cu, Co and Sn came out 0.5 to 1.2 J/m² too high. Pairs that reacted in the laboratory or were disputed were left out, though some are allowed here, such as Co on TiC. The angle was not scored, and the height is unchecked. Those six are all on the rock salt structure. Two that were found later, Cu on Mo₂C and Ag on Ti₂SnC, were missed by 0.1 and 0.2 J/m². The second was calculated to wet fully, so its value is just twice silver's surface energy. The other structures are unchecked, as are films of Sb, Bi and compounds.", "properties": {"work of adhesion": {"bar": "missed, with an error in a change of 1.30 J/m² where at most 0.45 was allowed, on 4 independent changes where 8 were needed", "least_change_taken_as_resolved": "1.5 J/m²"}}}, "warnings": ["This face's ending names its highest atoms, or an ionic crystal's highest cation, which needn't make up its whole outer plane.", "The film is perfectly ordered, and none of its elements is let gather at a face. Its contact angle is only formal."], "work_of_adhesion_J_per_m2": 2.18, "work_to_part_J_per_m2": 3.09, "work_to_part_before_sides_relax_J_per_m2": 3.29, "work_to_part_by_PET_MAD_J_per_m2": 3.01, "given_back_as_sides_relax_J_per_m2": {"film": 0.15, "ceramic": 0.05}, "contact_angle_degrees": 0, "metal_surface_energy_J_per_m2": 1.09, "ceramic_surface_energy_mean_of_both_faces_J_per_m2": 2.72, "first_layer_above_highest_ceramic_atom_angstrom": 2.37, "first_layer_to_nearest_ceramic_atom": {"Ag–Al": {"least_angstrom": 6.83, "mean_angstrom": 6.87, "film_atoms": 7, "film_atoms_near_the_least": 7, "near_means_within_angstrom": 0.35}, "Ag–V": {"least_angstrom": 2.64, "mean_angstrom": 2.73, "film_atoms": 7, "film_atoms_near_the_least": 7, "near_means_within_angstrom": 0.35}, "Ag–C": {"least_angstrom": 3.49, "mean_angstrom": 3.63, "film_atoms": 7, "film_atoms_near_the_least": 7, "near_means_within_angstrom": 0.35}, "Mg–Al": {"least_angstrom": 6.91, "mean_angstrom": 6.96, "film_atoms": 7, "film_atoms_near_the_least": 7, "near_means_within_angstrom": 0.35}, "Mg–V": {"least_angstrom": 2.71, "mean_angstrom": 2.81, "film_atoms": 7, "film_atoms_near_the_least": 7, "near_means_within_angstrom": 0.35}, "Mg–C": {"least_angstrom": 3.61, "mean_angstrom": 3.73, "film_atoms": 7, "film_atoms_near_the_least": 7, "near_means_within_angstrom": 0.35}}, "in_the_top_angstrom_of_a_cell_of_the_bare_face": "1 V", "area_angstrom2": 107.7, "film_principal_strains": [0.0647, -0.0542], "angle_as_laid_between_film_shortest_in_plane_bond_and_face_shortest_repeat_degrees": 10.2, "k_mesh": [4, 2, 1], "crystals": ["V₂AlC is indexed in P63/mmc, with a = 2.880 Å, c = 13.098 Å, as DFT relaxed it. It started from the Materials Project's entry mp-1025497, which PET-MAD relaxed first.", "AgMg is indexed in Pm-3m, with a = 3.288 Å, as DFT relaxed it. It started from the Crystallography Open Database's entry 1509456, which PET-MAD relaxed first."], "structure_relaxed_by_PET_MAD": {"cell_angstrom": [[-1.44, 7.482, 0.0], [-14.4, 0.0, 0.0], [0.0, 0.0, 31.457]], "elements": ["Al", "Al", "Al", "Al", "Al", "Al", "Al", "Al", "Al", "Al", "Al", "Al", "Al", "Al", "Al", "V", "V", "V", "V", "V", "V", "V", "V", "V", "V", "V", "V", "V", "V", "V", "C", "C", "C", "C", "C", "C", "C", "C", "C", "C", "C", "C", "C", "C", "C", "V", "V", "V", "V", "V", "V", "V", "V", "V", "V", "V", "V", "V", "V", "V", "Al", "Al", "Al", "Al", "Al", "Al", "Al", "Al", "Al", "Al", "Al", "Al", "Al", "Al", "Al", "V", "V", "V", "V", "V", "V", "V", "V", "V", "V", "V", "V", "V", "V", "V", "C", "C", "C", "C", "C", "C", "C", "C", "C", "C", "C", "C", "C", "C", "C", "V", "V", "V", "V", "V", "V", "V", "V", "V", "V", "V", "V", "V", "V", "V", "Mg", "Mg", "Mg", "Mg", "Mg", "Mg", "Mg", "Ag", "Ag", "Ag", "Ag", "Ag", "Ag", "Ag", "Mg", "Mg", "Mg", "Mg", "Mg", "Mg", "Mg", "Ag", "Ag", "Ag", "Ag", "Ag", "Ag", "Ag", "Mg", "Mg", "Mg", "Mg", "Mg", "Mg", "Mg", "Ag", "Ag", "Ag", "Ag", "Ag", "Ag", "Ag", "Mg", "Mg", "Mg", "Mg", "Mg", "Mg", "Mg", "Ag", "Ag", "Ag", "Ag", "Ag", "Ag", "Ag"], "positions_angstrom": [[-11.519, 1.662, 5.5], [-12.959, 4.156, 5.5], [-14.399, 6.65, 5.5], [-8.639, 1.662, 5.5], [-10.079, 4.156, 5.5], [-11.519, 6.65, 5.5], [-5.759, 1.662, 5.5], [-7.199, 4.156, 5.5], [-8.639, 6.65, 5.5], [-2.879, 1.662, 5.5], [-4.319, 4.156, 5.5], [-5.759, 6.65, 5.5], [-14.399, 1.662, 5.5], [-1.439, 4.156, 5.5], [-2.879, 6.65, 5.5], [-10.08, 0.832, 7.651], [-11.52, 3.326, 7.651], [-12.96, 5.82, 7.651], [-7.2, 0.832, 7.651], [-8.64, 3.326, 7.651], [-10.08, 5.82, 7.651], [-4.32, 0.832, 7.651], [-5.76, 3.326, 7.651], [-7.2, 5.82, 7.651], [-1.44, 0.832, 7.651], [-2.88, 3.326, 7.651], [-4.32, 5.82, 7.651], [-12.96, 0.832, 7.651], [-14.4, 3.326, 7.651], [-1.44, 5.82, 7.651], [-12.96, 7.482, 8.779], [-12.96, 2.494, 8.779], [-14.4, 4.988, 8.779], [-10.08, 7.482, 8.779], [-10.08, 2.494, 8.779], [-11.52, 4.988, 8.779], [-7.2, 7.482, 8.779], [-7.2, 2.494, 8.779], [-8.64, 4.988, 8.779], [-4.32, 7.482, 8.779], [-4.32, 2.494, 8.779], [-5.76, 4.988, 8.779], [-1.44, 7.482, 8.779], [-1.44, 2.494, 8.779], [-2.88, 4.988, 8.779], [-11.52, 1.663, 9.905], [-12.96, 4.157, 9.905], [-14.4, 6.651, 9.905], [-8.64, 1.663, 9.905], [-10.08, 4.157, 9.905], [-11.52, 6.651, 9.905], [-5.76, 1.663, 9.905], [-7.2, 4.157, 9.905], [-8.64, 6.651, 9.905], [-2.88, 1.663, 9.905], [-4.32, 4.157, 9.905], [-5.76, 6.651, 9.905], [-14.4, 1.663, 9.905], [-1.44, 4.157, 9.905], [-2.88, 6.651, 9.905], [-10.086, 0.817, 12.073], [-11.522, 3.317, 12.08], [-12.965, 5.807, 12.084], [-7.2, 0.827, 12.062], [-8.644, 3.326, 12.068], [-10.085, 5.813, 12.073], [-4.316, 0.834, 12.068], [-5.759, 3.332, 12.066], [-7.199, 5.825, 12.066], [-1.437, 0.828, 12.078], [-2.874, 3.328, 12.075], [-4.32, 5.83, 12.073], [-12.963, 0.82, 12.083], [-14.398, 3.319, 12.087], [-1.445, 5.817, 12.085], [-11.517, 1.635, 14.263], [-12.944, 4.136, 14.284], [-14.407, 6.622, 14.28], [-8.639, 1.648, 14.223], [-10.082, 4.15, 14.26], [-11.524, 6.617, 14.267], [-5.76, 1.663, 14.223], [-7.2, 4.171, 14.232], [-8.639, 6.645, 14.238], [-2.866, 1.661, 14.254], [-4.31, 4.185, 14.239], [-5.766, 6.662, 14.257], [-14.403, 1.639, 14.278], [-1.429, 4.156, 14.275], [-2.887, 6.655, 14.284], [-12.954, 7.451, 15.407], [-12.92, 2.46, 15.413], [-14.39, 4.963, 15.432], [-10.081, 7.472, 15.362], [-10.062, 2.469, 15.361], [-11.502, 4.965, 15.432], [-7.22, 7.487, 15.378], [-7.176, 2.494, 15.336], [-8.63, 4.972, 15.372], [-4.355, 7.491, 15.409], [-4.31, 2.526, 15.336], [-5.78, 5.011, 15.361], [-1.475, 7.47, 15.432], [-1.436, 2.486, 15.411], [-2.888, 5.007, 15.407], [-10.066, 0.814, 16.49], [-11.443, 3.29, 16.539], [-12.942, 5.794, 16.542], [-7.234, 0.843, 16.475], [-8.598, 3.268, 16.451], [-10.026, 5.827, 16.5], [-4.381, 0.91, 16.459], [-5.732, 3.363, 16.452], [-7.236, 5.834, 16.521], [-1.517, 0.831, 16.555], [-2.875, 3.351, 16.482], [-4.373, 5.823, 16.525], [-12.971, 0.775, 16.49], [-14.351, 3.272, 16.487], [-1.439, 5.804, 16.542], [-18.8, 13.426, 18.998], [-19.814, 7.628, 19.011], [-22.296, 9.721, 18.905], [-27.193, 14.042, 18.943], [-24.925, 11.951, 18.914], [-27.687, 8.987, 18.905], [-16.915, 11.218, 18.916], [-16.06, 8.665, 18.873], [-19.599, 10.377, 18.858], [-21.817, 12.448, 18.926], [-24.992, 9.247, 18.818], [-22.826, 7.056, 18.829], [-28.568, 11.559, 18.833], [-30.206, 13.878, 18.933], [-15.554, 7.311, 21.324], [-18.042, 9.38, 21.179], [-20.516, 11.51, 21.262], [-23.98, 8.308, 21.239], [-23.004, 13.645, 21.281], [-26.457, 10.494, 21.241], [-28.988, 12.654, 21.328], [-20.068, 14.184, 21.379], [-20.99, 8.838, 21.292], [-23.526, 10.97, 21.213], [-26.915, 7.803, 21.28], [-25.888, 13.15, 21.342], [-29.435, 9.989, 21.198], [-17.62, 12.125, 21.362], [-18.755, 13.155, 23.632], [-19.783, 7.811, 23.632], [-22.252, 9.949, 23.632], [-27.189, 14.224, 23.632], [-24.72, 12.086, 23.632], [-28.218, 8.88, 23.632], [-16.286, 11.018, 23.632], [-16.8, 8.345, 23.632], [-19.269, 10.483, 23.632], [-21.738, 12.621, 23.632], [-25.235, 9.414, 23.632], [-22.766, 7.276, 23.632], [-27.703, 11.552, 23.632], [-30.172, 13.69, 23.632], [-15.566, 7.276, 25.957], [-18.035, 9.414, 25.957], [-20.503, 11.552, 25.957], [-24.0, 8.345, 25.957], [-22.972, 13.69, 25.957], [-26.469, 10.483, 25.957], [-28.938, 12.621, 25.957], [-19.989, 14.224, 25.957], [-21.018, 8.88, 25.957], [-23.486, 11.018, 25.957], [-26.983, 7.811, 25.957], [-25.955, 13.155, 25.957], [-29.452, 9.949, 25.957], [-17.52, 12.086, 25.957]]}, "structure_relaxed_by_DFT": {"cell_angstrom": [[-1.44, 7.482, 0.0], [-14.4, 0.0, 0.0], [0.0, 0.0, 31.457]], "elements": ["Al", "Al", "Al", "Al", "Al", "Al", "Al", "Al", "Al", "Al", "Al", "Al", "Al", "Al", "Al", "V", "V", "V", "V", "V", "V", "V", "V", "V", "V", "V", "V", "V", "V", "V", "C", "C", "C", "C", "C", "C", "C", "C", "C", "C", "C", "C", "C", "C", "C", "V", "V", "V", "V", "V", "V", "V", "V", "V", "V", "V", "V", "V", "V", "V", "Al", "Al", "Al", "Al", "Al", "Al", "Al", "Al", "Al", "Al", "Al", "Al", "Al", "Al", "Al", "V", "V", "V", "V", "V", "V", "V", "V", "V", "V", "V", "V", "V", "V", "V", "C", "C", "C", "C", "C", "C", "C", "C", "C", "C", "C", "C", "C", "C", "C", "V", "V", "V", "V", "V", "V", "V", "V", "V", "V", "V", "V", "V", "V", "V", "Mg", "Mg", "Mg", "Mg", "Mg", "Mg", "Mg", "Ag", "Ag", "Ag", "Ag", "Ag", "Ag", "Ag", "Mg", "Mg", "Mg", "Mg", "Mg", "Mg", "Mg", "Ag", "Ag", "Ag", "Ag", "Ag", "Ag", "Ag", "Mg", "Mg", "Mg", "Mg", "Mg", "Mg", "Mg", "Ag", "Ag", "Ag", "Ag", "Ag", "Ag", "Ag", "Mg", "Mg", "Mg", "Mg", "Mg", "Mg", "Mg", "Ag", "Ag", "Ag", "Ag", "Ag", "Ag", "Ag"], "positions_angstrom": [[-11.519, 1.662, 5.5], [-12.959, 4.156, 5.5], [-14.399, 6.65, 5.5], [-8.639, 1.662, 5.5], [-10.079, 4.156, 5.5], [-11.519, 6.65, 5.5], [-5.759, 1.662, 5.5], [-7.199, 4.156, 5.5], [-8.639, 6.65, 5.5], [-2.879, 1.662, 5.5], [-4.319, 4.156, 5.5], [-5.759, 6.65, 5.5], [-14.399, 1.662, 5.5], [-1.439, 4.156, 5.5], [-2.879, 6.65, 5.5], [-10.08, 0.832, 7.651], [-11.52, 3.326, 7.651], [-12.96, 5.82, 7.651], [-7.2, 0.832, 7.651], [-8.64, 3.326, 7.651], [-10.08, 5.82, 7.651], [-4.32, 0.832, 7.651], [-5.76, 3.326, 7.651], [-7.2, 5.82, 7.651], [-1.44, 0.832, 7.651], [-2.88, 3.326, 7.651], [-4.32, 5.82, 7.651], [-12.96, 0.832, 7.651], [-14.4, 3.326, 7.651], [-1.44, 5.82, 7.651], [-12.96, 7.482, 8.779], [-12.96, 2.494, 8.779], [-14.4, 4.988, 8.779], [-10.08, 7.482, 8.779], [-10.08, 2.494, 8.779], [-11.52, 4.988, 8.779], [-7.2, 7.482, 8.779], [-7.2, 2.494, 8.779], [-8.64, 4.988, 8.779], [-4.32, 7.482, 8.779], [-4.32, 2.494, 8.779], [-5.76, 4.988, 8.779], [-1.44, 7.482, 8.779], [-1.44, 2.494, 8.779], [-2.88, 4.988, 8.779], [-11.52, 1.663, 9.905], [-12.96, 4.157, 9.905], [-14.4, 6.651, 9.905], [-8.64, 1.663, 9.905], [-10.08, 4.157, 9.905], [-11.52, 6.651, 9.905], [-5.76, 1.663, 9.905], [-7.2, 4.157, 9.905], [-8.64, 6.651, 9.905], [-2.88, 1.663, 9.905], [-4.32, 4.157, 9.905], [-5.76, 6.651, 9.905], [-14.4, 1.663, 9.905], [-1.44, 4.157, 9.905], [-2.88, 6.651, 9.905], [-10.076, 0.82, 12.05], [-11.517, 3.322, 12.054], [-12.962, 5.809, 12.059], [-7.195, 0.826, 12.041], [-8.638, 3.324, 12.045], [-10.076, 5.814, 12.05], [-4.309, 0.836, 12.041], [-5.756, 3.335, 12.04], [-7.198, 5.826, 12.042], [-1.427, 0.832, 12.051], [-2.87, 3.333, 12.048], [-4.317, 5.835, 12.046], [-12.957, 0.824, 12.057], [-14.393, 3.323, 12.059], [-1.443, 5.819, 12.057], [-11.51, 1.644, 14.209], [-12.942, 4.139, 14.233], [-14.406, 6.626, 14.226], [-8.629, 1.65, 14.19], [-10.069, 4.15, 14.21], [-11.512, 6.626, 14.214], [-5.756, 1.668, 14.175], [-7.196, 4.176, 14.192], [-8.632, 6.649, 14.208], [-2.86, 1.672, 14.194], [-4.309, 4.19, 14.188], [-5.766, 6.668, 14.202], [-14.396, 1.65, 14.224], [-1.424, 4.161, 14.222], [-2.884, 6.661, 14.226], [-12.958, 7.455, 15.337], [-12.914, 2.467, 15.358], [-14.388, 4.967, 15.382], [-10.076, 7.473, 15.344], [-10.046, 2.474, 15.328], [-11.496, 4.968, 15.368], [-7.203, 7.499, 15.345], [-7.165, 2.503, 15.298], [-8.622, 4.981, 15.344], [-4.35, 7.494, 15.345], [-4.299, 2.537, 15.285], [-5.77, 5.013, 15.319], [-1.471, 7.474, 15.377], [-1.428, 2.489, 15.359], [-2.889, 5.012, 15.354], [-10.089, 0.808, 16.417], [-11.438, 3.297, 16.453], [-12.938, 5.804, 16.452], [-7.212, 0.859, 16.408], [-8.585, 3.292, 16.393], [-10.052, 5.811, 16.433], [-4.344, 0.919, 16.375], [-5.719, 3.353, 16.378], [-7.21, 5.841, 16.456], [-1.502, 0.83, 16.464], [-2.85, 3.362, 16.407], [-4.37, 5.836, 16.444], [-12.965, 0.792, 16.411], [-14.342, 3.279, 16.424], [-1.439, 5.809, 16.462], [-18.81, 13.475, 18.934], [-19.915, 7.541, 18.934], [-22.309, 9.682, 18.868], [-27.273, 14.046, 18.897], [-25.042, 11.905, 18.861], [-27.68, 9.001, 18.844], [-16.938, 11.249, 18.866], [-16.032, 8.699, 18.762], [-19.667, 10.315, 18.799], [-21.846, 12.371, 18.8], [-24.957, 9.238, 18.77], [-22.923, 6.986, 18.792], [-28.553, 11.561, 18.739], [-30.22, 13.876, 18.813], [-15.592, 7.295, 21.218], [-18.043, 9.362, 21.057], [-20.558, 11.53, 21.182], [-24.009, 8.309, 21.212], [-23.032, 13.643, 21.188], [-26.507, 10.494, 21.189], [-29.036, 12.645, 21.226], [-20.084, 14.198, 21.326], [-21.002, 8.845, 21.238], [-23.536, 10.978, 21.126], [-26.972, 7.798, 21.238], [-25.945, 13.146, 21.266], [-29.447, 9.977, 21.122], [-17.689, 12.105, 21.309], [-18.781, 13.165, 23.545], [-19.809, 7.82, 23.545], [-22.278, 9.958, 23.545], [-27.215, 14.234, 23.545], [-24.746, 12.096, 23.545], [-28.244, 8.889, 23.545], [-16.312, 11.027, 23.545], [-16.826, 8.354, 23.545], [-19.295, 10.492, 23.545], [-21.764, 12.63, 23.545], [-25.261, 9.423, 23.545], [-22.792, 7.286, 23.545], [-27.729, 11.561, 23.545], [-30.198, 13.699, 23.545], [-15.592, 7.286, 25.87], [-18.061, 9.423, 25.87], [-20.529, 11.561, 25.87], [-24.026, 8.354, 25.87], [-22.998, 13.699, 25.87], [-26.495, 10.492, 25.87], [-28.964, 12.63, 25.87], [-20.015, 14.234, 25.87], [-21.044, 8.889, 25.87], [-23.512, 11.027, 25.87], [-27.009, 7.82, 25.87], [-25.981, 13.165, 25.87], [-29.478, 9.958, 25.87], [-17.546, 12.096, 25.87]]}, "work_of_adhesion_is_capped": "The calculated work to part is larger than the metal's own work of cohesion, so the work of adhesion is the latter. The work to part is the interface's, and a margin of under about 0.1 J/m² doesn't settle which would break first.", "run_times": ["search of a film's placings with PET-MAD (176 atoms): 136 s on 16 vCPUs (AMD EPYC).", "r²SCAN+rVV10 relaxation of a slab, 5 runs (56 to 176 atoms): 69 to 889 s each on 16 vCPUs (AMD EPYC, Intel Xeon)."]}